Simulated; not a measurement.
{"formula": "MgRuIn", "space_group": "Cmcm", "property": "Bader charges", "method": {"name": "r²SCAN, with Bader's analysis of the density", "program": "our DFT code", "known_error": "In our tests on over 100 crystals, our DFT code's and VASP's mean charges of an element differed by 0.01 e in the median, and by about 0.3 e at most, in perchlorates, where our DFT code's match a calculation with all the electrons."}, "notes": ["A Bader charge is not an oxidation state: in a salt it's usually smaller, and in an alloy it also counts how the atoms share the space.", "Our own script averages the atoms' charges, and gives any maximum of the density on a bond between two like atoms of a non-metal or metalloid to those atoms.", "Electrons between the atoms, as in an electride, count as an atom's unless the density has a maximum there."], "structure": {"cell": {"a": 4.611, "b": 9.846, "c": 4.636}, "sites": [["Mg", "4c", 0, 0.101, 0.25], ["Ru", "4c", 0, 0.7502, 0.25], ["In", "4c", 0, 0.3954, 0.25]], "relaxed_in": "r²SCAN", "starting_structure": "a calculated one from the Alexandria database"}, "values": {"mean_charges_e": {"Mg": 1.56, "Ru": -1.43, "In": -0.13}, "mean_basin_volumes_Å3": {"Mg": 6.0, "Ru": 24.8, "In": 21.8}}, "ground_state": {"method": "r²SCAN", "program": "our DFT code", "energy_above_hull_meV_per_atom": 90, "magnetic_order": "none"}, "run_times": {"this_property": ["Our DFT code, r²SCAN single point with Bader charges (6 atoms, 864 k-points): 16 s on 4 vCPUs (Intel Xeon)."]}}